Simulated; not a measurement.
{"formula": "Fr2AgBiCl6", "space_group": "Fm-3m", "property": "refractive index and optical absorption", "method": {"name": "r²SCAN with spin–orbit coupling, by independent particles, with the shift that would give HSE06's gap without the coupling, and without excitons, local fields or phonons", "program": "dft", "known_error": "In our tests it missed 15 measured gaps of compounds of Tl, Pb or Bi by 0.4 eV on average, mostly too low, and eight refractive indices were 4% too high."}, "notes": ["Each transition is smeared by 0.1 eV, which limits how well an onset is placed.", "The remaining notes are on the crystal's structure and ground state.", "Nearly all the compounds of Fr from which the hull is built are copies of like elements' compounds, so a missing competing phase is likelier than usual.", "r²SCAN+rVV10 puts Cu's and Ag's filled d levels too high, so such a compound's gap is typically 1 to 2 eV too narrow, and can close.", "With spin–orbit coupling a gap in r²SCAN+rVV10 is usually too narrow, so it needn't be nearer the real one than the gap without."], "caution": "Some of these results are doubtful; see the notes after them.", "structure": {"cell": {"a": 10.763}, "sites": [["Fr", "8c", 0.25, 0.25, 0.25], ["Ag", "4a", 0, 0, 0], ["Bi", "4b", 0.5, 0.5, 0.5], ["Cl", "24e", 0.2489, 0, 0]], "relaxed_in": "r²SCAN+rVV10", "starting_structure": "a guess, made by putting other elements into another crystal's structure, with its cell estimated from like compounds, by learned potentials and a fit to DFT's volumes"}, "values": {"refractive_index_at_long_wavelengths": 2.06, "electronic_permittivity": 4.23, "refractive_index_at_589_nm": 2.22, "abbe_number": null, "onset_of_direct_absorption_at_1_per_μm_eV": 2.85, "onset_above_band_gap_eV": 0.5, "onset_of_direct_absorption_at_10_per_μm_eV": 2.95, "direct_absorption_at_589_nm_per_μm": 0, "efficiency_of_an_ideal_solar_cell_0.5_μm_thick_by_direct_absorption_percent": 5.0}, "ground_state": {"method": "r²SCAN+rVV10", "program": "dft", "energy_above_hull_meV_per_atom": 0, "magnetic_order": "none"}, "notes_on_the_results": {"notes": ["Every transition is moved up by 0.66 eV, which without the coupling would make the least direct gap 3.84 eV, as in HSE06. The coupling narrows r²SCAN's least direct gap by 0.99 eV, to 2.19 eV, which the shift makes 2.85 eV. It narrows r²SCAN's band gap by 0.43 eV, and the same change turns the 2.78 eV in HSE06 into 2.35 eV.", "Up to 10 eV, the mean ε₂, smoothed by 0.1 eV, has peaks of 4.2 at 3.5 eV, 4.2 at 5.0 eV and 2.3 at 6.1 eV.", "The index rises by 0.2031 from 656 to 486 nm, for an Abbe number of 6.0, which doesn't count, since with phonons the crystal would absorb some of that light across its indirect gap.", "Sunlight (AM1.5G) offers 8.1 mA/cm² above the band gap of 2.35 eV, of which a film 500 nm thick on a mirror, with no reflection at its front, absorbs 2.7 by direct transitions. With only the radiative loss of a perfect absorber with that gap, a film's efficiency would be 5.0%. With so indirect a gap a real film also absorbs with a phonon's help, as silicon does, and could be far more efficient.", "Without the coupling, by the same functional and shift, absorption would reach 1 per μm at 3.84 eV, which is 1.06 eV above its band gap of 2.78 eV; the index at 589 nm would be 2.08; the Abbe number would be 14.0; a film's efficiency would be 0.1%."]}, "run_times": {"this_property": ["r²SCAN single point, 2 runs (10 atoms): 7 s (5×5×5 k-mesh) and 11 s (3×3×3 k-mesh) on 4 vCPUs (Intel Xeon).", "r²SCAN single point with band energies, 2 runs (10 atoms, 3×3×3 k-mesh): 9 s (bands at 14 k-points) and 20 s (bands at 22 k-points) on 4 vCPUs (Intel Xeon).", "HSE06 single point with band energies (10 atoms, 3×3×3 k-mesh, bands at 4 k-points): 19 s on 16 vCPUs (Intel Xeon).", "r²SCAN+SOC single point with band energies (10 atoms, 3×3×3 k-mesh, with a search for the band edges over many further k-points): 82 s on 16 vCPUs (Intel Xeon).", "r²SCAN+SOC single point with independent-particle optics (10 atoms, 4×4×4 k-mesh, 24×24×24 k-mesh for the optics, 110 empty bands): 29 min on 32 vCPUs (Intel Xeon).", "r²SCAN single point with independent-particle optics (10 atoms, 4×4×4 k-mesh, 24×24×24 k-mesh for the optics, 55 empty bands): 3.4 min on 16 vCPUs (Intel Xeon).", "r²SCAN single point with independent-particle optics (10 atoms, 4×4×4 k-mesh, 55 empty bands, k·p interpolation between the k-points): 1.7 min on 4 vCPUs (Intel Xeon).", "Together these used 17 vCPU-hours."]}}